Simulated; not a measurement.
{"fragment": "CH3CH2I", "formula": "C2H5I", "covered_by": "PF3*, 3 in the cell, or 2.9 a nm²", "face": "Ir(111)", "about": "Part of a network of reactions for the thermal atomic layer deposition of Ir on itself. The slab was cut from the crystal at rev-vdW-DF2's lattice (a = 3.859 Å), and is 11.1 Å thick, with its lowest 67% of atoms held. In rev-vdW-DF2's tests of this slab with Cl, CO and an adatom, a finer k-mesh than the energies' moved an energy of adsorption by up to 0.02 eV (1.0%), a wider cell (where the site was the same) by 0.05 eV (2.3%), and more held layers by 0.06 eV (2.9%), where the percentages are of those energies' mean size.", "method": "Plane-wave PAW DFT in our DFT code. rev-vdW-DF2 made the structures and vibrations, from starts that learned potentials proposed, and r²SCAN+rVV10, optB88-vdW and RPBE are single points on those structures. optB88-vdW is close kin to rev-vdW-DF2, so their agreement shows little. RPBE has no dispersion, so it binds large fragments too weakly, to the slab and to each other. A star marks what is adsorbed. Energies are electronic, with no zero-point energy unless they say so. PET-MAD ran with D3 dispersion. The slab is Ir96, with its lowest 64 atoms held, in a cell of 1.03 nm² by 30 Å, with a dipole correction. Its k-mesh is 2×2 shifted for structures and 3×3 shifted for energies, which are extrapolated from a Gaussian smearing of 0.2 eV. Each energy had a search for lower electronic states. rev-vdW-DF2's also tested for a magnet, and the other methods have spin only where it found one. In a bond or a structure the slab's atoms are marked (s) and the layer's (l), and z is from the slab's highest atom under the layer alone. Atoms count as bonded within 1.22 times the sum of their covalent radii plus 0.1 Å, and hollows of different stacking aren't told apart. Wavenumbers are with the slab held still, so by the reduced mass the stretch of a bond to one of its atoms is too low, by up to about half where that atom is much the lighter. The layer is held still too, so the stretch of a heavy atom's bond to one of its light atoms can be several times too low. The layer's copies are spectators, and whatever the equation names is added to them. Every structure has that same count, which stay whole on the slab but are arranged anew, and its energy is taken against the layer alone, as its own search arranged it, which needn't be the lowest way. What is added can squeeze the spectators into the rest of a small cell, which can cost more than on a wide face at this coverage. Only a metal atom that is added, bare or in a complex, may bond to spectators, and not if one of its ligands is their like. Any other bond to one counts as another species, and so as another step. Whether such a layer would form, or last at a process's temperature, isn't tested here.", "the_layer_alone_in_rev-vdW-DF2": {"copies_by_their_bonds": {"P to 1 Ir": 3}}, "known_errors": ["Against 9 binding energies of H, O and small molecules on Ru, Rh and Ir, derived from measurements, the mean absolute error was 0.33 eV (29% of the mean size) in rev-vdW-DF2, 0.49 (43%) in r²SCAN+rVV10, 0.33 (29%) in optB88-vdW and 0.29 (25%) in RPBE. In rev-vdW-DF2, all of them were too strong. RPBE's error is mostly that of NH₃ and two alkanes, which it binds too weakly or not at all. In rev-vdW-DF2, 7 differences between them of over 0.2 eV (0.61 on average) were 25% off, and 100% had the right sign. So rev-vdW-DF2 missed our pass mark (0.2 eV and 25%, with differences under 50% off and 85% right in sign). Trends between faces are barely tested. No measured case had a halogen, a precursor or a large ligand, or was on Mo or a compound.", "That check is of clean faces. Among spectators only two values were checked, water's binding among O on Ru and CO's barrier to burning among O on Rh (with 0.44 of a layer, against the measured 0.5), and the mean absolute error was 0.18 eV (20% of the mean size) in rev-vdW-DF2, 0.33 (37%) in r²SCAN+rVV10, 0.18 (21%) in optB88-vdW and 0.27 (30%) in RPBE. These are too few for a pass.", "A lower arrangement may exist. A fragment that is no step's reactant has seldom had such a start.", "Of 161 random states and tops on covered faces, a search twice as long from another seed found one lower by over 0.1 eV for 29 (18%), by 1.12 eV at most, and only a higher one for 25. It found one for 1 of the 2 that had none.", "In 14 random cases with no spin in the narrower cells, VASP's r²SCAN+rVV10 gave the saddles' heights over their two ends within 0.008 eV of this program's on average (1.0% of their mean size), and 0.04 eV at worst."], "search": "The learned potential PET-MAD relaxed 72 starts, and then 32 changes to the lowest. Another learned potential relaxed the lowest again. DFT relaxed 5 of the proposed structures.", "reaction": "CH3CH2I(g) → CH3CH2I*", "its_energy_eV": {"covered": {"rev-vdW-DF2": -1.24, "r²SCAN+rVV10": -1.4, "optB88-vdW": -1.34, "RPBE": -0.26, "range": "1.14 eV, 108% of their mean size (0.16 eV without RPBE)", "signs": "agree"}, "clean": {"rev-vdW-DF2": -1.17, "r²SCAN+rVV10": -1.42, "optB88-vdW": -1.13, "RPBE": -0.15}}, "rise_from_the_clean_face_eV": {"rev-vdW-DF2": -0.07, "r²SCAN+rVV10": 0.01, "optB88-vdW": -0.21, "RPBE": -0.11, "range": "0.22 eV, of values near zero (0.22 eV without RPBE)", "signs": "too near zero to tell"}, "in_rev-vdW-DF2": {"bonded": "I to 1 Ir", "bonded_on_the_clean_face": "I to 3 Ir", "bonds_to_the_slab_Å": {"I8–Ir(s)": [2.66]}, "own_bonds_Å": {"C1–H2": 1.1, "C1–H3": 1.1, "C1–H4": 1.1, "C1–C5": 1.51, "C5–H6": 1.1, "C5–H7": 1.1, "C5–I8": 2.21}, "bader_charge_e": 0.34, "bader_charges_e": {"C1": 0.04, "H2": 0.02, "H3": 0.03, "H4": 0.01, "C5": -0.13, "H6": 0.07, "H7": 0.06, "I8": 0.24}, "work_function_eV": {"the_layer_alone": 5.55, "with_it": 4.7}, "wavenumbers_cm-1": "26 46 47 80 92 109 235 238 458 740 936 955 1038 1173 1204 1360 1416 1431 1443 2941 2987 3004 3026 3069", "to_the_nearest_spectators_Å": ["H6–F(l) 2.63", "H7–F(l) 2.70", "I8–F(l) 3.70"], "structure_Å": "C1 0.00 0.00 4.74; H2 0.64 0.87 4.95; H3 0.54 -0.90 5.08; H4 -0.92 0.08 5.35; C5 -0.30 -0.15 3.27; H6 -0.97 -0.98 3.02; H7 0.60 -0.17 2.64; I8 -1.38 1.61 2.49; Ir(s) -1.24 1.30 -0.14; F(l) -3.24 -2.29 2.95; F(l) 2.86 1.26 2.95; F(l) -3.27 4.76 2.91"}, "run_times": ["a search for a fragment's layers with the learned potential PET-MAD (128 atoms): 2,328 s on 16 vCPUs (AMD EPYC).", "anneals by molecular dynamics, and relaxations with a learned potential, and not DFT (108 atoms): 124 s on one shared H100.", "relaxations with a learned potential, and not DFT, 2 runs (108 to 116 atoms): 1 to 2 s each on one shared H100.", "rev-vdW-DF2 relaxation of a slab in our DFT code, 10 runs (108 to 116 atoms): 72 to 552 s each on 16 vCPUs (AMD EPYC, Intel Xeon).", "rev-vdW-DF2 single point on a slab in our DFT code, with a search for lower electronic states, 4 runs (108 to 116 atoms): 66 to 2,054 s each on 16 vCPUs (AMD EPYC, Intel Xeon).", "a search for a fragment's poses with the learned potential PET-MAD (104 atoms): 431 s on 16 vCPUs (AMD EPYC).", "a search for a fragment's poses among spectators with the learned potential PET-MAD (116 atoms): 560 s on 16 vCPUs (Intel Xeon).", "r²SCAN+rVV10 single point on a slab in our DFT code, with a search for lower electronic states, 2 runs (108 to 116 atoms): 377 to 384 s each on 16 vCPUs (Intel Xeon).", "optB88-vdW single point on a slab in our DFT code, with a search for lower electronic states, 2 runs (108 to 116 atoms): 106 to 170 s each on 16 vCPUs (AMD EPYC, Intel Xeon).", "RPBE single point on a slab in our DFT code, with a search for lower electronic states, 2 runs (108 to 116 atoms): 60 to 115 s each on 16 vCPUs (AMD EPYC, Intel Xeon).", "rev-vdW-DF2 force constants of an adsorbate by finite differences in our DFT code, 2 runs (116 atoms): 797 to 822 s each on 16 vCPUs (Intel Xeon)."]}